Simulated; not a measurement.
{"formula": "MnZn6Ga", "space_group": "Amm2", "property": "altermagnetism and spin splitting", "method": {"name": "r²SCAN", "program": "dft", "known_error": "Its classing of a given order agreed with a second analysis for all 137 antiferromagnets in our tests, so it is as sure as the calculated order and structure."}, "notes": ["These values belong to the calculated collinear order, which may well not be the real one, and another order would have others.", "The remaining notes are on the crystal's structure and ground state.", "r²SCAN can give a metal moments that are too large, or that the real one lacks, and can choose the wrong order."], "caution": "The crystal's structure or ground state is in some doubt; see the notes after the results.", "values": {"is_altermagnet": false, "largest_spin_moment_within_a_sphere_μB": 3.64}, "structure": {"cell": {"a": 3.856, "b": 7.7, "c": 7.798}, "sites": [["Mn", "2a", 0, 0, 0], ["Zn", "2a", 0, 0, 0.4952], ["Zn", "2b", 0.5, 0, 0.2456], ["Zn", "4d", 0, 0.2462, 0.2512], ["Zn", "4e", 0.5, 0.248, 0.5048], ["Ga", "2b", 0.5, 0, 0.7611]], "relaxed_in": "r²SCAN", "starting_structure": "a calculated one from the Alexandria database"}, "ground_state": {"method": "r²SCAN", "program": "dft", "energy_above_hull_meV_per_atom": 57, "magnetic_order": "antiferromagnetic"}, "notes_on_the_results": {"notes": ["In the calculated order, spins are opposed in all of the Mn–Mn pairs at 3.86 Å and in half at 5.48 Å. The real crystal's pattern can be another.", "It isn't an altermagnet, since a translation takes one spin's atoms to the other's, which makes the two spins' bands the same at every k-point. None of the orders that were searched is one.", "The remaining notes are on the crystal's structure and ground state.", "In its magnetic order, a distortion strains the crystal by up to 2.7% and shifts atoms by up to 0.02 Å, which is averaged out in the structure that is given."]}}